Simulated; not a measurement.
{"formula": "YMg4Pd2", "space_group": "P4_2/mnm", "property": "optical response and colour of a metal", "method": {"name": "r²SCAN", "program": "dft", "known_error": "In our tests on 21 metals, its reflectance near 633 nm missed the measured one by 4 percentage points in the median, but by 19 to 28 in copper, TiN and AuAl₂, and in an earlier test by 38 in VN."}, "notes": ["The spectrum is that of independent particles, without local fields or spin–orbit coupling. The free electrons' damping isn't calculated, but taken as 0.1 eV. The transitions between bands are smeared by 0.1 eV, and their lifetimes, which would smooth peaks and dips, are left out.", "A reflectance is a flat surface's at normal incidence, and the colour is that of its mirror reflection in daylight. They and ε are means over polarisations. The film is free-standing and has that mean ε, and the sunlight is AM1.5G. The sphere is far smaller than the wavelength, and a value for a range is a mean over photon energy.", "The lowest plasmon is taken as the first energy at which ε₁ rises through zero with an ε₂ under 2, or under 5 if that zero is sharp. The strongest peak of energy loss can lie far higher. Over 8 eV ε₁ often grazes zero, so the plasmon can be many eV wide, and another zero could have counted. Its energy hasn't been tested against measurement."], "structure": {"cell": {"a": 8.702, "c": 3.824}, "sites": [["Y", "2a", 0, 0, 0], ["Mg", "8i", 0.1692, 0.593, 0], ["Pd", "4f", 0.3149, 0.3149, 0]], "relaxed_in": "r²SCAN", "starting_structure": "a calculated one from the Alexandria database"}, "values": {"unscreened_plasma_energy_of_free_electrons_eV": 4.41, "least_unscreened_plasma_energy_over_polarisations_eV": 4.28, "polarisation_of_plasmon_and_onset": "none, as they are those of the mean ε", "lowest_plasmon_eV": 10.7, "interband_onset_eV": null, "reflectance_percent": {"450 nm": 58, "550 nm": 74, "633 nm": 77, "650 nm": 77}, "permittivity_at_633_nm": {"ε1": -16, "ε2": 11}, "interband_ε2": {"0.5 eV": 120, "0.75 eV": 82, "1 eV": 48, "1.25 eV": 29, "1.5 eV": 18, "2 eV": 10, "3 eV": 6.2, "5 eV": 3.5}, "plasmonic_quality_−ε1/ε2_at_633_nm": 1.4, "colour_CIELAB": {"L*": 89, "a*": -2, "b*": 12, "C*": 13}, "sunlight_absorbed_by_an_opaque_piece_percent": 24, "daylight_through_a_10_nm_film_percent": 38, "width_of_hyperbolic_range_eV": 0.0, "absorption_of_a_small_sphere_in_water_um2_per_um3": {"400 to 700 nm": 28, "700 to 1350 nm": 2.8}, "mean_interband_ε2_from_800_to_2500_nm": 55}, "ground_state": {"method": "r²SCAN", "program": "dft", "energy_above_hull_meV_per_atom": 47, "magnetic_order": "none"}, "notes_on_the_results": {"notes": ["The free electrons' plasma energy is 4.41 eV (4.3 across c and 4.6 along c). With the transitions between bands, the lowest plasmon lies at 10.70 eV, where the mean ε₁ rises through zero and ε₂, with the free electrons' part, is 0.77.", "Up to 8 eV, the mean ε₂ of the transitions between bands has a local peak of 6.9 at 3.6 eV. It is already over 1 at 0.3 eV, the lowest energy that is looked at, so no onset is given. A clear window, in which it stays under 1 just above the plasmon, is looked for only where the plasmon lies under 5 eV.", "The absorption of a small sphere of it in water has no strong, clear peak between 0.5 and 5 eV, but rises to 146 μm² per μm³ by 5 eV. The sphere's plasmon needs ε₁ near −3.5 and a small ε₂."]}, "run_times": {"this_property": ["r²SCAN single point with independent-particle optics (14 atoms, 275 k-points, 203 bands, k·p interpolation between the k-points): 96 s on 4 vCPUs (AMD EPYC)."]}}